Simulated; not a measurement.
{"formula": "K3TeO3F3", "space_group": "R3", "property": "spin–orbit splittings at the band edges", "method": {"name": "r²SCAN with spin–orbit coupling", "program": "dft", "known_error": "In our tests on 11 semiconductors with no atom heavier than tellurium, r²SCAN's split-off energies were typically 5% under the measured ones (in Carrier and Wei, arXiv:cond-mat/0403409), while its gaps are usually too narrow, and its spin splittings have had only one test against measurement (Sakano et al., arXiv:1205.3005)."}, "notes": ["The bands, and so the gap, were made self-consistent with spin–orbit coupling, with no atom moved.", "Coordinates of k are in the reciprocal axes of the conventional cell.", "The remaining notes are on the crystal's structure and ground state.", "The gap in r²SCAN is typically 20 to 30% too narrow, by our tests."], "values": {"r²SCAN_gap_without_the_coupling_eV": 3.55, "r²SCAN_gap_with_the_coupling_eV": 3.55, "valence_top_at": "near k = (0, 0.21, 0.04)", "conduction_bottom_at": "Γ", "valence_spin_splitting_meV": 5, "conduction_spin_splitting_meV": 0, "conduction_spin_splitting_coefficient_α_eV_Å": "under 0.05"}, "structure": {"cell": {"a": 6.275, "c": 15.054}, "sites": [["K", "3a", 0, 0, 0], ["K", "3a", 0, 0, 0.2341], ["K", "3a", 0, 0, 0.4956], ["Te", "3a", 0, 0, 0.7473], ["O", "9b", 0.0407, 0.4463, 0.4658], ["F", "9b", 0.1373, 0.7273, 0.3207]], "relaxed_in": "r²SCAN", "starting_structure": "a calculated one from the Open Quantum Materials Database"}, "ground_state": {"method": "r²SCAN", "program": "dft", "energy_above_hull_meV_per_atom": 0, "magnetic_order": "none"}, "notes_on_the_results": {"notes": ["Without the coupling, neither edge is a threefold level that lies clear of the other bands, so no split-off energy is given.", "Spins at the valence edge: the band's two branches lie 5.0 meV apart. The edge is a valley away from the k-points at which time reversal makes them meet, so it has no linear coefficient.", "Spins at the conduction edge: the band's two branches lie within 1 meV of each other. Near Γ they have no splitting that is linear in k, or one with a coefficient under 0.05 eV Å. The fit gives about 0.031, which is too small to be resolved here."]}, "run_times": {"this_property": ["r²SCAN+SOC single point with band energies (10 atoms, 4×4×4 k-mesh, with a search for the band edges over many further k-points): 17 s on 16 vCPUs (Intel Xeon)."]}}